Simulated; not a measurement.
{"formula": "Te", "space_group": "R-3", "property": "point defect", "of": {"defect": "interstitial Li"}, "method": {"name": "HSE06 supercell at one k-point, with the atoms held where r²SCAN+rVV10 left them after a search in PBEsol, and corrected for its size", "program": "VASP 6.6.1, with our DFT code for the band gap and the permittivities, and pydefect 0.10.1 for the correction"}, "notes": ["Charges from +1 to −1 were calculated, in a supercell of 48 atoms whose images lie 12.2 Å apart. There, at one mean-value k-point, away from Γ, VASP relaxed seven defect structures with PBEsol, and then, with r²SCAN+rVV10, the best at each charge that the defect held. A relaxation stops, often at its first step in the second functional, once it is predicted to gain under 4 meV more in the first or 8 meV in the second, and that gain is counted. One that runs out of steps may have up to 50 meV left. The size correction (after Kumagai and Oba) uses a static permittivity of 20 to 68 by axis.", "Only the nearest neighbours are listed, so longer bonds may be left out.", "A shallow level's depth isn't the hybrid's own, since the model takes its mass and permittivity from the study in r²SCAN.", "The remaining notes are on the crystal's structure and ground state.", "Without spin–orbit coupling, a narrow gap in r²SCAN+rVV10 of a compound of Sb, Te, Hg or Tl can be too wide as well as too narrow."], "caution": "Some of these results are doubtful; see the notes after them.", "values": {"host_band_gap_eV": 0.89, "stable_charges": [1, 0], "transition_levels": [{"charges": "+1/0", "above_valence_band_eV": 0.89, "below_conduction_band_eV": 0.0, "kind": "shallow donor"}]}, "structure": {"cell": {"a": 12.228, "c": 4.813}, "sites": [["Te", "18f", 0.0377, 0.2191, 0.1476]], "relaxed_in": "r²SCAN+rVV10", "starting_structure": "a calculated one from the Alexandria database"}, "ground_state": {"method": "r²SCAN+rVV10", "program": "our DFT code", "energy_above_hull_meV_per_atom": 27, "magnetic_order": "none"}, "notes_on_the_results": {"notes": ["VASP then ran HSE06 on two of the defect's structures and on the perfect cell, with the atoms held. Those are the states that were stable in r²SCAN or might become so, and the hybrid hasn't tested any other charge. The valence-band top is the perfect cell's highest level, moved by r²SCAN's step from its k-point to the true top, and the gap of 0.9 eV is HSE06's by our DFT code. These values leave out spin–orbit coupling, which narrows the ground state's gap by 0.02 eV.", "As the Fermi level rises through the gap, the defect's charge goes from +1 to 0. (+1/0) is shallow: no deeper state of its electron was found, and a hydrogen-like model with a calculated band mass of 0.2 free-electron masses binds it by under 0.01 eV. No negative state was found to be stable in the gap.", "Counting from the valence-band top, the study from r²SCAN+rVV10's energies, in the same gap, has (+1/0) shallow, under 0.01 eV from the conduction-band bottom by a hydrogen-like model.", "At a charge of +1, it has 6 Te at 2.99 to 3.02 Å.", "In HSE06 some of the charge is in a band at a charge of 0, so that state is left out.", "These further numbers aren't settled. A state at a charge of 0 isn't counted, since some of the charge is in a band. If it is counted, then by HSE06's own states, at +1 and 0, (+1/0) lies 0.12 eV inside the conduction band. The energy of so spread an electron depends on the cell. At its one k-point, the perfect crystal's lowest empty level lies 0.20 eV above the conduction-band bottom, and the electron gains up to 0.08 eV by exchange with itself.", "The remaining notes are on the crystal's structure and ground state.", "The crystal lies 27 meV per atom above another structure of this formula, a measured one (COD 9008580) in space group P3_221, whose strongest bonds, judged by their lengths, form chains."], "on_the_method": {"known_error": "This sort of defect wasn't checked systematically, but donors' levels deeper than 0.1 eV were 0.3 eV from measured ones on average, and anion vacancies' 0.5 eV."}}, "run_times": {"this_property": ["Our DFT code, r²SCAN single point, 2 runs (6 atoms): 6 s (54 k-points) and 9 s (200 k-points) on 4 vCPUs (AMD EPYC).", "Our DFT code, r²SCAN single point with band energies, 6 runs (6 atoms, 112 k-points): from 7 s (bands at 23 k-points) to 18 s (bands at 135 k-points) on 4 vCPUs (AMD EPYC), summing to 63 s.", "Our DFT code, HSE06 single point with band energies (6 atoms, 112 k-points, bands at 12 k-points): 2.9 min on 16 vCPUs (AMD EPYC).", "Our DFT code, r²SCAN single point with band energies (6 atoms, 112 k-points, bands at 4 k-points): 7 s on 4 vCPUs (AMD EPYC).", "Our DFT code, r²SCAN DFPT Γ-point phonons, permittivity and Born charges with their ground state (6 atoms, 200 k-points, 2,048-point k-mesh for the density and further k-points of its own for the field's response): 2.1 min on 16 vCPUs (AMD EPYC).", "pydefect, finite-size charge corrections, 8 runs: 2 s each on 4 vCPUs (Intel Xeon), summing to 16 s.", "Its runs, timed or not, include those on the perfect crystal, and the semilocal search for the defect's structures."]}}